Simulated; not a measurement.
{"formula": "Sc2Te3", "space_group": "P2_1/m", "property": "surface energy and band edges", "of": {"face": "(1 0 -2)", "termination": "Te, with ScTe at 0.47 Å beneath it as cut"}, "method": {"name": "r²SCAN+rVV10 on a slab, with HSE06 for the band edges that are marked so", "program": "dft", "known_error": "In our tests on ten faces, ionisation energies were on average 0.4 eV off in HSE06 and 0.8 in r²SCAN, and up to 1.1 and 1.7 too low (MgO), and seven faces' affinities 0.3 and 0.4 eV off on average, and up to 0.9 and 1.2; the surface energy is untested."}, "notes": ["The slab is bare and stoichiometric. A learned potential (PET-OMat) chose its cut and starting positions, from which r²SCAN+rVV10 relaxed it, with its middle held. A reconstruction may have been missed.", "The remaining notes are on the crystal's structure and ground state.", "The ground state's two gaps alone don't show whether spin–orbit coupling has inverted the bands.", "With spin–orbit coupling a gap in r²SCAN+rVV10 is usually too narrow, unless the bands are inverted, so it needn't be nearer the real one than the gap without."], "caution": "Some of these results are doubtful; see the notes after them.", "values": {"surface_energy_J_per_m2": 0.53, "ionisation_energy_eV": 5.25, "electron_affinity_eV": 4.79, "ionisation_energy_hse06_eV": 5.41, "electron_affinity_hse06_eV": 4.55, "gap_at_face_eV": 0.46, "tensile_surface_stress_averaged_over_directions_N_per_m": 0.4, "outer_atoms_move_out_from_slab_middle_A": {"Te": 0.02}}, "structure": {"cell": {"a": 7.201, "b": 4.113, "c": 10.368, "beta": 102.78}, "sites": [["Sc", "2e", 0.1324, 0.25, 0.1464], ["Sc", "2e", 0.2701, 0.25, 0.5102], ["Te", "2e", 0.5217, 0.25, 0.3256], ["Te", "2e", 0.748, 0.25, 0.0043], ["Te", "2e", 0.9657, 0.25, 0.6608]], "relaxed_in": "r²SCAN+rVV10", "starting_structure": "a calculated one from the Alexandria database", "slab": {"atoms": 50, "thickness_A": 23.1, "surface_cell": {"a": 4.11, "b": 15.78, "gamma": 90.0}}}, "ground_state": {"method": "r²SCAN+rVV10", "program": "dft", "energy_above_hull_meV_per_atom": 15, "magnetic_order": "none"}, "notes_on_the_results": {"notes": ["The cut breaks 9.2 Sc–Te (2.91 to 3.06 Å) bonds per nm², besides 3.1 Sc–Sc (3.68 Å) contacts, for the two new faces together.", "The values leave out spin–orbit coupling, which takes the crystal's gap from 0.46 to 0.19 eV, and can move both band edges. If it inverts the bands, the real face may have states that cross the gap.", "The remaining notes are on the crystal's structure and ground state.", "The crystal lies 15 meV per atom above another structure of this formula, a measured one (COD 9008008) in space group Fddd.", "In r²SCAN+rVV10, a gap as narrow as this crystal's is often half the real one, or less."]}, "run_times": {"this_property": ["The learned potential PET-OMat, first guess at the structure, which DFT may not use (10 atoms): 13 s on 4 vCPUs (AMD EPYC).", "The learned potential PET-OMat, screening and relaxations of candidate slabs, 3 runs (at most 128 atoms): from 60 s (1 face) to 3.5 min (13 faces) on 16 vCPUs, summing to 5.5 min.", "r²SCAN+rVV10 relaxation in a fixed cell, 6 runs (cell with vacuum): from 17 s (20 atoms, 12 k-points, 4 steps) to 47 s (30 atoms, 12 k-points, 5 steps) on 16 vCPUs (AMD EPYC), summing to 3.3 min.", "r²SCAN+rVV10 single point, 7 runs (cell with vacuum): from 10 s (20 atoms, 21 k-points) to 35 s (50 atoms, 14 k-points) on 16 vCPUs (AMD EPYC), summing to 2.3 min.", "r²SCAN+rVV10 single point, 5 runs: from 16 s (10 atoms, 126 k-points) to 22 s (20 atoms, 8 k-points, cell with vacuum) on 4 vCPUs (AMD EPYC), summing to 94 s.", "r²SCAN+rVV10 single point with band energies, 3 runs (cell with vacuum): from 44 s (30 atoms, 21 k-points, bands at 21 k-points) to 77 s (50 atoms, 14 k-points, bands at 21 k-points) on 16 vCPUs (AMD EPYC), summing to 2.8 min.", "r²SCAN+rVV10 single point with band energies, 2 runs (10 atoms, bands at 1 k-point): 11 s (70 k-points) and 11 s (72 k-points) on 4 vCPUs (AMD EPYC).", "HSE06 single point with band energies (10 atoms, 70 k-points, bands at 3 k-points): 34 s on 16 vCPUs (AMD EPYC).", "HSE06 single point, 3 runs (cell with vacuum): from 44 s (20 atoms, 12 k-points) to 1.9 min (30 atoms, 8 k-points) on 16 vCPUs (AMD EPYC), summing to 3.5 min.", "Together these used 4.9 vCPU-hours.", "These runs were for 3 cuts of its faces together."]}}